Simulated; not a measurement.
{"title": "A matched pair for the selective deposition of HfO₂: Hf(NMe₂)₄, with Et₂S₂ as the inhibitor, on W(110) and on Si₃N₄", "precursor": "Hf(NMe₂)₄ [tetrakis(dimethylamido)hafnium]", "inhibitor": "Et₂S₂ [diethyl disulfide]", "series": ["Selective deposition: Hf(NMe₂)₄ [tetrakis(dimethylamido)hafnium], after each inhibitor, on two surfaces. The first is bare W(110), and the second is amorphous Si₃N₄ with 4.3 NH₂ and 4.3 NH per nm²"], "method": "Plane-wave PAW DFT, on periodic slabs. Learned potentials quenched any glass and proposed the poses and paths, and r²SCAN+rVV10 refined the lowest, so it gives the structures, bond lengths and charges. The other functionals' energies are single points on those structures, with hybrids only where the slab has a gap. A lower pose or path may exist, and only a few sorts of first reaction were searched. On a layer those were up to three sorts at what is left of the surface, and one attack on the inhibitor.", "known_errors": "Such calculations failed our test of whether they predict a measured selectivity. A kinetic rule, which we fixed beforehand, turned their energies into a call of growth on one surface, on the other, or with no selectivity. It was right for 22 of 50 published cases (44%), where always saying “no selectivity” is right for 25. Of the 25 selective cases it got 6 and had 3 backwards, and it called 9 of the other 25 selective. Where all the functionals agreed it was right for 19 of 38. On 24 further cases it got 11, as does that same guess. This tests the slabs, the energies and that rule together, and says nothing of any one energy's accuracy. The simpler comparisons of rates that are given here weren't tested themselves, and neither they nor the methods' agreement should be read as a forecast of whether or where a film grows. Each surface is one small, ideal patch, which is taken to stay as it is. A rate is that of the most reactive site that was found, however scarce, so a face with few such sites can seem as reactive as one with many. Steps, grain boundaries, dirt, later reactions, the precursor's decomposition in the gas and the growth of nuclei are left out, so a ratio of first steps' rates isn't a film's selectivity. This method's transition states missed our check against measurements: r²SCAN+rVV10 put 18 of 19, mostly of small molecules on silicon and metals, lower against the gas than experiments do, and was off by 0.38 eV on average (76% of their mean size, or 3.7 decades in a rate at 250 °C), and rev-vdW-DF2 by 0.30 eV (59%). A second check judged r²SCAN+rVV10's mean errors by pass marks that we fixed beforehand. Its measurements are mostly of small molecules, and its desorptions mostly of weakly bound ones, near 200 K. The 55 free-energy barriers to desorption from metals were 22% off, mostly too high, which passes, but is no better than guessing one value for all (rev-vdW-DF2 was 30% off, mostly too low, and misses). Without Au and Ag r²SCAN+rVV10's error is 32%, which would miss. The 31 on bare oxides and graphite were 18% off, which passes (rev-vdW-DF2 was 29% off, and misses). The 20 prefactors of desorption were 1.5 decades off, mostly too high, which only just passes, but is no better than guessing one value for all. The 16 free-energy barriers to a first reaction on metals were 26% off, mostly too low, which misses (rev-vdW-DF2 was 26% off, mostly too low, and misses). The 14 free-energy barriers to a layer's decomposition on metals were 51% off, mostly too high, which misses, and is no better than guessing one value for all (rev-vdW-DF2 was 50% off, and misses). The worst was four times too high, in a perfect layer that left its fragments no free site, and 3 more layers gave no value. The 10 chances that a precursor reacts at a collision were 4.2 decades off, too high in 8, which misses, and is no better than guessing one value for all (rev-vdW-DF2 was 4.0 decades off, too high in 8, and misses). About half of those references are our estimates from the dose that saturates a face, whereas the calculation is for its best site. The 12 chances that H₂ or CH₄ reacts at a collision with a metal were 1.6 decades off, too high in 12, which passes (rev-vdW-DF2 was 1.0 decades off, too high in 10, and passes). The 43 full layers' densities were 27% off, which misses. On metals the outcome was right for 42 of 43 molecules that react on heating, and 18 of 27 that leave whole, which misses. Another 5 of its slowest cases hadn't ended. No rate was checked for a precursor of Mo, Ru or Hf, on a native oxide, or for any precursor on a layer. The Si₃N₄ slab isn't in its lowest form. The values here count from the slab as it was prepared, unless they say otherwise.", "definitions": "Energies are electronic ones, in eV, with no zero-point term. A binding energy, a top and a reaction energy count from the surface and the molecule apart, and are negative where they lie lower. A reaction's top is its highest saddle, or what stands in for one, and its products may lie higher still. Its barrier is that top above the whole molecule's bound state, as it's given. No barrier was searched between that state and the gas or a path's start, so the desorption barrier is taken as the binding's size. A reaction's values are those of the site where its path was followed, and its product may lie lower at another. A table of the fastest reaction's rates takes each method's own fastest at each temperature. But on a layer each reaction's way in from the gas was followed too, and gives the top where it's the harder step. A layer's loss counts from the intact layer, with any co-reactant apart. It's that of one of the better-held molecules, so a weaker one may go sooner, and the last ones later. A method that has no value for it is given r²SCAN+rVV10's in the fates. Those and the uptakes are a freshly dosed layer's, before any co-reactant. A star marks what is bound to the surface, and ·H a molecule or ligand that has taken up a hydrogen.", "rates": {"about": "Rates are by transition-state theory, from each named method's energies on r²SCAN+rVV10's structures, with a value for each temperature. The spread is the range of the methods' logarithms. rev-vdW-DF2 and optB88-vdW are close kin, so their agreement shows little. Gases are ideal, with their translation, rigid rotation, symmetry number and spin. Calculated vibrations are r²SCAN+rVV10's harmonic ones, of the whole molecule and of the surface's light atoms that it engages. A small imaginary one counts as real, and any under 50 cm⁻¹ is raised to that. Estimated vibrations come from a rule of ours, which turns a gas's rigid motions into soft vibrations and is fitted to calculated ones, so their prefactors are only typical ones. On 919 calculated states, most of them outside that fit, it misses the free energy's thermal part by 12% on average (about 13-fold in a rate at 280 °C), and by far more with bulky ligands, so it's shifted to match a like calculated state where there is one. For a bulky precursor that is bonded or reacting on an insulator's layer, that shift instead comes from fits of ours to how tightly its structure is held, made on about 4,000 calculated states. With each face left out in turn, they miss those states' thermal part by 5% on average (about threefold in a rate at 250 °C). They're less sure in the most crowded states, and at a top that is no saddle. On a conductor's layer the same fits are used, and are less sure, since they were made on insulators. They're corrected there by half of their mean miss on the clean face, for that precursor or else for others. Every site is taken to cover 0.2 nm², to match the calculated one, to ignore its neighbours and to trap each molecule that strikes it while it's empty. Desorption follows from that by detailed balance. “At once” marks a constant over kT/h, about 10¹³ s⁻¹, where this theory fails and no spread is given. A reaction's rate is how fast an unreacted site is converted for good, if that were its only reaction. A product can fall back until its by-product leaves, or until a further step uses it up, which is assumed to take a second. Only the time that a site spends unreacted is counted, so a rate can exceed that step's. A reaction with no barrier, whose product lies below the bound molecule, is taken straight from the gas, with no wait as that molecule, so its rate is an upper limit. A layer's group that leaves as a molecule counts as lost only once it's in the gas. An H atom that splits off an arriving molecule on a metal is assumed not to return. The rate includes the wait for a molecule, so it can't exceed the collisions, and methods that all reach that limit may still differ on the barrier. Tunnelling, other conformers and a weakly bound molecule's free gliding are left out, so the spread isn't the whole error. These are single steps on an ideal face, and not rates of growth.", "celsius": [150, 250, 350], "pressures_Pa": {"precursor": 10, "inhibitor": 100}}, "surfaces": {"W(110)": {"is": "bare W(110)", "work_function_eV": {"r²SCAN+rVV10": 4.99}}, "Si₃N₄": {"is": "amorphous Si₃N₄ with 4.3 NH₂ and 4.3 NH per nm²", "note": "This is one patch of 1.2 nm² of one glass, whose sites differ from each other and from other patches'. Its top has tetrahedra that share an edge, which may be unusually reactive.", "slab's_band_edges_from_the_vacuum_eV": {"r²SCAN+rVV10": {"highest_filled": -4.53, "lowest_empty": -0.76}, "HSE06-D3(BJ)": {"highest_filled": -5.15, "lowest_empty": -0.75}}}}, "precursor_on_the_clean_surfaces": {"W(110)": {"cell": "1.13 nm², 64 atoms before the gas, 3×3 k-points and 510 eV", "whole_molecule": {"held_by": "3 bonds between its Hf and the face's W and 3 bonds between its N and the face's W", "shortest_distances_Å": {"its Hf to the face's W": 2.97, "its N to the face's W": 2.3}, "its_most_stretched_bond": "Hf–N, by 7%", "bader_charge_of_the_bound_molecule_e": -0.37, "binding_energy_eV": {"r²SCAN+rVV10": -4.02, "rev-vdW-DF2": -3.41, "optB88-vdW": -3.36, "spread": "0.66 eV (16%)"}, "vibrations": "calculated", "desorption": {"log10_prefactor_per_second_at_250_C": 23.8, "log10_rate_constant_per_second": {"r²SCAN+rVV10": [-23.7, -14.6, -8.5], "rev-vdW-DF2": [-16.6, -8.8, -3.6], "optB88-vdW": [-15.9, -8.3, -3.2], "spread": [7.8, 6.3, 5.3]}}}, "fastest_reaction_by_r²SCAN+rVV10_at_250_C": {"equation": "Hf(NMe₂)₄ → C₈H₂₃HfN₄* + H*, by C–H scission", "sort": "scission of one of its C–H bonds", "lengths_at_its_top_Å": {"C–H, parting": 1.48}, "bader_charge_of_the_gas's_atoms_at_its_end_e": -1.24, "barrier_eV": {"r²SCAN+rVV10": 0.4, "rev-vdW-DF2": 0.37, "optB88-vdW": 0.44, "spread": "0.07 eV (18%)"}, "top_eV": {"r²SCAN+rVV10": -3.62, "rev-vdW-DF2": -3.04, "optB88-vdW": -2.92, "spread": "0.70 eV (19%)"}, "reaction_energy_eV": {"r²SCAN+rVV10": -4.89, "rev-vdW-DF2": -4.13, "optB88-vdW": -3.96, "spread": "0.93 eV (19%)"}, "vibrations": "calculated", "log10_prefactor_per_second_at_250_C": 13.2}, "log10_rate_of_the_fastest_reaction_per_site_per_second": {"r²SCAN+rVV10": [4.1, 4.1, 4.0], "rev-vdW-DF2": [4.1, 4.1, 4.0], "optB88-vdW": [4.1, 4.1, 4.0], "spread": [0.0, 0.0, 0.0]}, "other_reactions": [{"equation": "Hf(NMe₂)₄ → Hf(NMe₂)₃* + NMe₂*", "doubts": ["Some of these results are doubtful; see the notes after them."], "r²SCAN+rVV10": {"reaction_energy_eV": -4.24}, "notes_on_the_results": {"doubts": ["At 250 °C its product mostly falls back.", "One of its bonds parts where no saddle was located, so its saddle is that of another stage."]}}]}, "Si₃N₄": {"cell": "1.16 nm², 105 atoms before the gas, 1×1 k-points and 510 eV", "doubts": ["Some of these results are doubtful; see the notes after them."], "whole_molecule": {"held_by": "1 bond between its N and the face's Si and 2 bonds between its Hf and the face's N", "shortest_distances_Å": {"its N to the face's Si": 1.94, "its Hf to the face's N": 2.43}, "its_most_stretched_bond": "Hf–N, by 20%", "bader_charge_of_the_bound_molecule_e": -0.08, "binding_energy_eV": {"r²SCAN+rVV10": -1.25, "rev-vdW-DF2": -0.98, "optB88-vdW": -1.29, "HSE06-D3(BJ)": -1.34, "ωB97M-V": -1.46, "spread": "0.48 eV (38%)"}, "vibrations": "calculated", "desorption": {"log10_prefactor_per_second_at_250_C": 23.6, "log10_rate_constant_per_second": {"r²SCAN+rVV10": [10.5, 13.0, "at once"], "rev-vdW-DF2": ["at once", "at once", "at once"], "optB88-vdW": [9.9, 12.6, "at once"], "HSE06-D3(BJ)": [9.3, 12.1, "at once"], "ωB97M-V": [7.9, 10.9, 13.0]}}}, "fastest_reaction_by_r²SCAN+rVV10_at_250_C": {"equation": "N–H* + Hf(NMe₂)₄ → N–Hf(NMe₂)₃* + HNMe₂", "doubts": ["Some of these results are doubtful; see the notes after them."], "sort": "exchange of its NMe₂ with the face's N–H", "lengths_at_its_top_Å": {"N–H, parting": 1.32, "H–N, forming": 1.27, "Hf–N, forming": 2.56}, "barrier_eV": {"r²SCAN+rVV10": 0.34, "rev-vdW-DF2": 0.35, "optB88-vdW": 0.35, "HSE06-D3(BJ)": 0.41, "ωB97M-V": 0.47, "spread": "0.13 eV (38%)"}, "top_eV": {"r²SCAN+rVV10": -0.91, "rev-vdW-DF2": -0.63, "optB88-vdW": -0.94, "HSE06-D3(BJ)": -0.93, "ωB97M-V": -0.99, "spread": "0.36 eV (40%)"}, "reaction_energy_with_the_by_product_in_the_gas_eV": {"r²SCAN+rVV10": -0.33, "rev-vdW-DF2": -0.21, "optB88-vdW": -0.4, "HSE06-D3(BJ)": -0.52, "ωB97M-V": -0.39, "spread": "0.31 eV (94%)"}, "the_same_with_the_product_settled_to_a_lower_form_which_the_rates_do_not_use_eV": {"r²SCAN+rVV10": -1.11, "rev-vdW-DF2": -0.92, "optB88-vdW": -1.14, "HSE06-D3(BJ)": -1.28, "ωB97M-V": -1.27, "spread": "0.36 eV (32%)"}, "desorption_barrier_of_the_by_product_eV": {"r²SCAN+rVV10": 0.65, "rev-vdW-DF2": 0.51, "optB88-vdW": 0.64, "HSE06-D3(BJ)": 0.53, "ωB97M-V": 0.73, "spread": "0.22 eV (34%)"}, "vibrations": "calculated", "log10_prefactor_per_second_at_250_C": 13.1, "notes_on_the_results": {"doubts": ["A neighbouring proton served, and at the path's end its group hasn't got the reacting group's own in return.", "On its path the molecule comes near its periodic image, so the values include that contact."]}}, "log10_rate_of_the_fastest_reaction_per_site_per_second": {"r²SCAN+rVV10": [3.3, 1.8, 0.5], "rev-vdW-DF2": [0.6, -0.8, -1.7], "optB88-vdW": [3.8, 2.1, 0.8], "HSE06-D3(BJ)": [3.8, 2.1, 0.7], "ωB97M-V": [3.9, 2.6, 1.1], "spread": [3.3, 3.4, 2.8]}, "other_reactions": [{"equation": "Hf(NMe₂)₄ → HfC₈H₂₄N₄*, with new covalent bonds, with further changes of bonds", "doubts": ["Some of these results are doubtful; see the notes after them."], "r²SCAN+rVV10": {"reaction_energy_eV": -2.14}, "notes_on_the_results": {"doubts": ["Bonds other than its own changed too, and the energies include that.", "Its reaction energy is that of a lower form of the product, to which no way was calculated."]}}], "notes_on_the_results": {"doubts": ["The bound molecule has a bond far longer than in the gas (Hf–N, by 20%), so it's only loosely called whole."]}}}, "inhibitor_on_the_clean_surfaces": {"W(110)": {"cell": "1.13 nm², 64 atoms before the gas, 3×3 k-points and 510 eV", "doubts": ["Some of these results are doubtful; see the notes after them."], "whole_molecule": {"held_by": "3 bonds between its S and the face's W", "shortest_distances_Å": {"its S to the face's W": 2.39}, "its_most_stretched_bond": "S–S, by 14%", "bader_charge_of_the_bound_molecule_e": -0.54, "binding_energy_eV": {"r²SCAN+rVV10": -2.51, "rev-vdW-DF2": -2.17, "optB88-vdW": -2.12, "spread": "0.39 eV (16%)"}, "vibrations": "calculated", "desorption": {"log10_prefactor_per_second_at_250_C": 17.7, "log10_rate_constant_per_second": {"r²SCAN+rVV10": [-11.8, -6.2, -2.3], "rev-vdW-DF2": [-7.8, -2.9, 0.4], "optB88-vdW": [-7.2, -2.4, 0.8], "spread": [4.6, 3.8, 3.1]}}}, "fastest_reaction_by_r²SCAN+rVV10_at_250_C": {"equation": "Et₂S₂ → C₂H₅S* + C₂H₅S*", "doubts": ["Some of these results are doubtful; see the notes after them."], "sort": "scission of its S–S bond", "bader_charge_of_the_gas's_atoms_at_its_end_e": -1.19, "reaction_energy_eV": {"r²SCAN+rVV10": -5.51, "rev-vdW-DF2": -4.95, "optB88-vdW": -4.85, "spread": "0.66 eV (12%)"}, "vibrations": "calculated", "notes_on_the_results": {"doubts": ["No barrier was found on the path to its product, so its rate is an upper limit.", "Its reaction energy is that of a lower form of the product, to which no way was calculated."]}}, "log10_rate_of_the_fastest_reaction_per_site_per_second": {"r²SCAN+rVV10": [5.4, 5.3, 5.3], "rev-vdW-DF2": [5.4, 5.3, 5.3], "optB88-vdW": [5.4, 5.3, 5.3], "spread": [0.0, 0.0, 0.0]}, "notes_on_the_results": {"doubts": ["The search for poses also met a reacted state (Et₂S₂ → C₂H₅S* + C₂H₅S*) at about -5.8 eV in r²SCAN+rVV10, below the bound molecule and every product on the surface that is given. No path to it is given, so the molecule may be held more firmly than these values and rates suggest."]}}, "Si₃N₄": {"cell": "1.16 nm², 105 atoms before the gas, 1×1 k-points and 510 eV", "whole_molecule": {"held_by": "2 hydrogen bonds between its S and the face's H", "shortest_distances_Å": {"its S to the face's H": 2.51}, "bader_charge_of_the_bound_molecule_e": 0.01, "binding_energy_eV": {"r²SCAN+rVV10": -0.73, "rev-vdW-DF2": -0.66, "optB88-vdW": -0.87, "HSE06-D3(BJ)": -0.89, "ωB97M-V": -0.79, "spread": "0.23 eV (32%)"}, "vibrations": "calculated", "desorption": {"log10_prefactor_per_second_at_250_C": 17.0, "log10_rate_constant_per_second": {"r²SCAN+rVV10": [9.6, 11.1, 12.0], "rev-vdW-DF2": [10.4, 11.7, 12.5], "optB88-vdW": [7.9, 9.7, 10.9], "HSE06-D3(BJ)": [7.7, 9.5, 10.7], "ωB97M-V": [8.8, 10.4, 11.5], "spread": [2.7, 2.2, 1.8]}}}, "reactions": "None was found, of the sorts that are searched."}}, "inhibitor_layers": {"W(110)": {"form": "a layer of C₂H₅S from Et₂S₂, held by S–W bonds (Et₂S₂ → 2 C₂H₅S*)", "molecules_in_the_cell": 4, "molecules_per_nm2": 2.7, "height_Å": 5.2, "bonds_to_the_face": {"S–W": {"for_each_molecule": 5.8, "mean_Å": 2.48}}, "share_of_the_face_hidden_from_above": 0.93, "widest_opening_from_above_Å": 1.1, "widest_opening_with_one_missing_Å": 2.8, "energy_of_adding_the_first_eV": {"r²SCAN+rVV10": -5.58, "rev-vdW-DF2": -5.04, "optB88-vdW": -4.94, "spread": "0.64 eV (11%)"}, "loss_by_heat": {"equation": "C₂H₅S* → C₂H₅* + S*", "doubts": ["Some of these results are doubtful; see the notes after them."], "top_eV": {"rev-vdW-DF2": 0.26, "optB88-vdW": 0.31}, "reaction_energy_eV": {"rev-vdW-DF2": -0.71, "optB88-vdW": -0.7}, "vibrations": "calculated and estimated", "log10_rate_of_crossing_its_top_per_molecule_per_second": {"rev-vdW-DF2": [10.6], "optB88-vdW": [10.6]}, "notes_on_the_results": {"doubts": ["By r²SCAN+rVV10 at 250 °C its product mostly falls back, so its rate of crossing is an upper limit on its decomposing by this path.", "In C₂H₅S* → C₂H₅* + S* nothing was followed to the gas. Its products lie where the path ended, which may be far above their lowest places. So the molecule may decompose nearly as fast as it crosses that top.", "The layer is crowded, in that its weakest molecule gains 1.1 eV less than a lone one in r²SCAN+rVV10. Any one molecule's loss can relieve that, so a fast loss may only thin the layer.", "Some states of C₂H₅S* → C₂H₄ + SH* were found at another of the layer's molecules than its first path, so the atoms that are listed for those may be a bystander's."]}}}, "Si₃N₄": {"no_layer": "No layer was built, since by r²SCAN+rVV10 the whole molecule leaves within a second even at 100 °C, and no reaction that was found would leave a lasting product within an hour at 1 kPa and up to 400 °C."}}, "precursor_on_a_full_layer": {"W(110)": {"note": "These take the layer as given, though r²SCAN+rVV10 doesn't show it to stay at 150 or 250 or 350 °C.", "cell": "1.48 nm², with 148 atoms in the slab and its layer, 2×2 k-points and a cutoff of 510 eV", "whole_molecule": {"held_by": "no bond or hydrogen bond, going by distances", "shortest_distances_Å": {"its Hf to an inhibitor's H": 3.33}, "height_of_its_Hf_above_the_undisturbed_layer's_highest_heavy_atom_Å": 3.1, "bader_charge_of_the_bound_molecule_e": 0.02, "binding_energy_eV": {"r²SCAN+rVV10": -0.73, "rev-vdW-DF2": -0.62, "optB88-vdW": -0.94, "spread": "0.32 eV (44%)"}, "vibrations": "estimated", "desorption": {"log10_rate_constant_per_second": {"r²SCAN+rVV10": [11.8, "at once", "at once"], "rev-vdW-DF2": ["at once", "at once", "at once"], "optB88-vdW": [9.2, 11.1, 12.4]}}}, "fastest_reaction_by_r²SCAN+rVV10_at_250_C": {"equation": "Hf(NMe₂)₄ → C₈H₂₃HfN₄* + H*, by C–H scission", "doubts": ["Some of these results are doubtful; see the notes after them."], "sort": "scission of one of its C–H bonds", "lengths_at_its_top_Å": {"C–H, parting": 1.82}, "barrier_eV": {"r²SCAN+rVV10": 1.66, "rev-vdW-DF2": 1.69, "optB88-vdW": 1.71, "spread": "0.05 eV (3%)"}, "vibrations": "estimated", "log10_prefactor_per_second_at_250_C": 11.0, "notes_on_the_results": {"doubts": ["By r²SCAN+rVV10 at 250 °C its H could return within a second, so its rate holds only if that H is carried off.", "Its product has a HfC₈H₂₃N₄ with no bond to the face or the layer. Whether that would stay wasn't calculated.", "The search moved inhibitors by up to 1.8 Å across the face, and the energies include that. No barrier to those moves was calculated, so the layer may block more than this shows."]}}, "log10_rate_of_the_fastest_reaction_per_site_per_second": {"r²SCAN+rVV10": [-14.1, -12.3, -11.0], "rev-vdW-DF2": [-15.7, -13.6, -12.1], "optB88-vdW": [-12.1, -10.6, -9.6], "spread": [3.6, 3.0, 2.5]}, "other_reactions": [{"equation": "[C₂H₅S]* + Hf(NMe₂)₄ → NMe₂* + [C₂H₅S]Hf(NMe₂)₃, where the inhibitor's group is in square brackets", "r²SCAN+rVV10": {"reaction_energy_with_the_by_product_in_the_gas_eV": 0.84}}]}}, "precursor_on_a_layer_with_one_molecule_missing": {"W(110)": {"note": "These take the layer as given, though r²SCAN+rVV10 doesn't show it to stay at 150 or 250 or 350 °C.", "cell": "1.48 nm², with 132 atoms in the slab and its layer, 2×2 k-points and a cutoff of 510 eV", "whole_molecule": {"held_by": "no bond or hydrogen bond, going by distances", "shortest_distances_Å": {"its H to the face's W": 2.95}, "height_of_its_Hf_above_the_undisturbed_layer's_highest_heavy_atom_Å": 2.0, "bader_charge_of_the_bound_molecule_e": -0.04, "binding_energy_eV": {"r²SCAN+rVV10": -0.91, "rev-vdW-DF2": -0.79, "optB88-vdW": -1.13, "spread": "0.34 eV (37%)"}, "vibrations": "estimated", "desorption": {"log10_prefactor_per_second_at_250_C": 19.1, "log10_rate_constant_per_second": {"r²SCAN+rVV10": [9.5, 11.4, 12.6], "rev-vdW-DF2": [11.1, 12.6, "at once"], "optB88-vdW": [6.9, 9.3, 10.8], "spread": [4.2, 3.3, null]}}}, "fastest_reaction_by_r²SCAN+rVV10_at_250_C": {"equation": "Hf(NMe₂)₄ → C₈H₂₃HfN₄* + H*, by C–H scission", "doubts": ["Some of these results are doubtful; see the notes after them."], "sort": "scission of one of its C–H bonds", "lengths_at_its_top_Å": {"C–H, parting": 1.57}, "barrier_eV": {"r²SCAN+rVV10": 0.62, "rev-vdW-DF2": 0.7, "optB88-vdW": 0.78, "spread": "0.16 eV (26%)"}, "top_eV": {"r²SCAN+rVV10": -0.29, "rev-vdW-DF2": -0.08, "optB88-vdW": -0.36, "spread": "0.28 eV (97%)"}, "reaction_energy_eV": {"r²SCAN+rVV10": -1.53, "rev-vdW-DF2": -1.14, "optB88-vdW": -1.37, "spread": "0.39 eV (25%)"}, "vibrations": "estimated", "log10_prefactor_per_second_at_250_C": 11.3, "notes_on_the_results": {"doubts": ["By r²SCAN+rVV10 at 250 °C its H could return within a second, so its rate holds only if that H is carried off.", "Its saddle wasn't followed down to the reactants and the products."]}}, "log10_rate_of_the_fastest_reaction_per_site_per_second": {"r²SCAN+rVV10": [0.8, -0.1, -0.7], "rev-vdW-DF2": [-1.7, -2.1, -2.4], "optB88-vdW": [1.6, 0.5, -0.2], "spread": [3.3, 2.6, 2.2]}, "other_reactions": [{"equation": "Hf(NMe₂)₄ → Hf(NMe₂)₃* + NMe₂*", "doubts": ["Some of these results are doubtful; see the notes after them."], "r²SCAN+rVV10": {"reaction_energy_eV": -0.52}, "notes_on_the_results": {"doubts": ["At 250 °C its product mostly falls back.", "Its saddle wasn't followed down to the reactants and the products.", "The search met a form of the layer that lies 0.17 eV below the one that it was given, and its energies count from that.", "The search moved inhibitors by up to 2.6 Å across the face, and the energies include that. No barrier to those moves was calculated, so the layer may block more than this shows."]}}, {"equation": "[C₂H₅S]* + Hf(NMe₂)₄ → NMe₂* + [C₂H₅S]Hf(NMe₂)₃, where the inhibitor's group is in square brackets", "doubts": ["Some of these results are doubtful; see the notes after them."], "r²SCAN+rVV10": {"top_eV": -0.22, "reaction_energy_with_the_by_product_in_the_gas_eV": 1.09}, "notes_on_the_results": {"doubts": ["Its saddle wasn't followed down to the reactants and the products."]}}]}}, "comparison": {"about": "These are calculated steps on ideal slabs, and no forecast of whether or where a film grows, even where the methods agree. A rule that we built on such steps called 22 of 50 published cases of selective deposition rightly (44%), where always saying “no selectivity” gets 25. What follows comes from the same states as the rates above. The precursor's uptake is how often an empty site gains it for at least a second. Where the bound molecule stays that long, every collision is assumed to count, less any that a calculated saddle before that state turns back. Otherwise it's the collisions times the chance of its likeliest reaction that leaves its central atom there. It has a range where a product can fall back or carry that atom off, or where the whole molecule, if it ignored its neighbours, would fill most sites but leaves within a second, as the further step that uses that state up takes a second or no time. Where r²SCAN+rVV10 has a by-product leave within that second, its calculated exit is the further step, and gives no range. By our own criterion the inhibitor stays where a lone molecule takes the layer's form within 100 s at 100 Pa, and then can't return to the gas within a second. A form that loses an H to a metal, or an acidic one to a bare metallic nitride's N or a metal's adsorbed O (whose hop to the metal is assumed), stays instead unless it's over 0.2 eV uphill in free energy, with that H adsorbed or gone as H₂ at 0.1 Pa, and always where we lack the H's energy. The layer is then taken to be complete, unless heat removes one of its molecules, or takes one over the top of a scission on a metal (other than a β hydrogen's), within a second, which may only thin it, and the precursor then has no rate. Nor has it where a form that wouldn't last crosses such a top, or loses one of two fragments other than H, sooner than it returns to the gas. Otherwise, where no form stays the surface is taken to be clean, though a few molecules may still break there, and where only another form does, whose layer wasn't calculated, the precursor has no rate. A layer is full by our own cut-off on what a further molecule gains, and a missing molecule's site is as it was before the inhibitor came. Further bonds, cross-links and reactions of a molecule's leftover ligands are left out, and only a few sorts of loss were searched. A form that has given off a by-product is assumed not to return, though on a hydroxylated oxide it might, by taking a neighbouring OH's proton.", "the_inhibitor's_fate": {"W(110)": {"r²SCAN+rVV10": ["thins or decomposes", "thins or decomposes", "thins or decomposes"], "rev-vdW-DF2": ["thins or decomposes", "thins or decomposes", "thins or decomposes"], "optB88-vdW": ["thins or decomposes", "thins or decomposes", "thins or decomposes"]}, "Si₃N₄": {"r²SCAN+rVV10": ["doesn't stay", "doesn't stay", "doesn't stay"], "rev-vdW-DF2": ["doesn't stay", "doesn't stay", "doesn't stay"], "optB88-vdW": ["doesn't stay", "doesn't stay", "doesn't stay"], "HSE06-D3(BJ)": ["doesn't stay", "doesn't stay", "doesn't stay"], "ωB97M-V": ["doesn't stay", "doesn't stay", "doesn't stay"]}}, "log10_of_the_precursor's_uptake_on_W(110)_over_that_on_Si₃N₄": {"without the inhibitor": {"r²SCAN+rVV10": [0.8, 2.3, 3.5], "rev-vdW-DF2": [3.5, 4.9, 5.8], "optB88-vdW": [0.3, 1.9, 3.3], "spread": [3.2, 3.0, 2.5]}}, "at_250_C": {"without the inhibitor": "By r²SCAN+rVV10, on W(110) the precursor binds by 4.0 eV and stays, and is assumed to be taken up at every collision, which is an upper limit, as any barrier on its way in is left out. On Si₃N₄ the precursor is taken up by reacting (N–H* + Hf(NMe₂)₄ → N–Hf(NMe₂)₃* + HNMe₂), at about 10^2 s⁻¹. Its calculated uptake is at least tenfold faster on W(110) by all 3 methods. It's over 1 s⁻¹ on both by r²SCAN+rVV10 and optB88-vdW."}}, "run_times": {"about": "Measured hours of all the calculations that this pair draws on, most of which other records share. A card is a GPU.", "programs": ["dft", "dft", "PET-MAD-S 1.6.0", "simple-dftd3 1.7"], "r²SCAN+rVV10": {"core_hours": 1257.06}, "rev-vdW-DF2": {"core_hours": 201.4}, "optB88-vdW": {"core_hours": 219.46}, "HSE06-D3(BJ)": {"core_hours": 0.85, "card_hours": 0.05}, "ωB97M-V": {"core_hours": 5.79, "card_hours": 0.09}, "searches, and other runs": {"core_hours": 401.37, "card_hours": 0.16}}}